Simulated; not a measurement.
{"subject": "Diffusion of one W adatom on Al(111) with Pt in a quarter of its top layer", "series": ["Adatoms on Al(111) with Pt in a quarter of its top layer, in which the adatom changes", "W adatoms on Al(111), with a solute in a quarter of its top layer, in which the solute changes"], "substrate": "The cell has Al₆₀Pt₄ and one adatom, in 11.28 × 11.28 Å at 60°, and is 22.4 Å high. It was cut from the fcc crystal (a = 3.990 Å in r²SCAN+rVV10), with close-packed rows along x, and its lowest 32 atoms are held. The added element's arrangement is a chosen model, p(2×2), and wasn't compared with others, such as mixed, clustered or misfitted ones. The clean slab was relaxed in each semilocal method, also from one random shake, which found nothing lower by over 0.02 eV. No other reconstruction was tried, whatever the real face does.", "method": {"r²SCAN+rVV10": "Plane-wave PAW in the DFT code, with a cutoff of 570 eV (the middle of a smooth one), 3 × 3 k-points centred on Γ, Gaussian smearing of 0.15 eV extrapolated to zero, and a dipole correction. Spin is collinear, with a free moment. Each site and saddle is converged to 0.03 eV/Å on DFT's own forces, and each saddle's DFT curvature along its path is negative or nearly zero, unless a doubt says otherwise. Forces had an SCF tolerance of 1e-6 eV an atom, which is looser than the default. Each energy had the default, and the program's search for lower electronic states.", "PBEsol": "Converged in the same way at its own lattice constant (+0.6%), with a cutoff of 420 eV. r²SCAN+rVV10's points didn't give its barriers, so it had a search of its own, from those paths.", "RPBE": "Converged in the same way at its own lattice constant (+1.9%), with a cutoff of 420 eV. r²SCAN+rVV10's points didn't give its barriers, so it had a search of its own, from those paths.", "search": "The learned potential PET-MAD-S v1.6.0 and then PET-OMat-S v1.0.0, corrected to this case's 43 r²SCAN+rVV10 points, proposed the structures. From 9 unlike places it found 2 sites and traced 3 paths between sites, and 5 exchanges with one surface atom, of which DFT followed the lowest if it came within about 0.6 eV of the hops. Every energy here is DFT's, but which sites a saddle joins, and the stability of each point in other directions, rest on that corrected potential.", "left_out": "The energies have no zero-point or thermal part, and no spin–orbit coupling. The cell is neutral, and the surface has no defects but those named."}, "known_errors": ["No measurement on a strained, capped, alloyed or partly covered metal was compared. Against 87 measured barriers on flat faces, mostly of metals, r²SCAN+rVV10's median error is 26% (0.08 eV), more often too high than too low, which misses our mark of 20%. Between cases that share an adatom or a substrate and differ by over 0.1 eV, it has the right order in 169 of 186 pairs, with a mean error of 47% of the mean difference. The measurements have errors too, and those of different laboratories sometimes differ severalfold. On the 67 that all three have, the median errors are 25% in r²SCAN+rVV10, 26% in PBEsol and 19% in RPBE.", "Against 26 measured adsorption energies of metal atoms, nearly all on metals, r²SCAN+rVV10's median error is 26% (0.53 eV; always guessing the measured median gives 15%), and it binds too strongly in 21. That misses our mark of 10%.", "A harder search from other starts, begun on another potential, was made for 24 random cases of this sort. It changed none of 31 barriers by over 0.03 eV, and 2 more had a value in only one of the searches. Rearranged structures are only met by chance, and it met one over 0.1 eV below the usual search's lowest in 1 of those cases. In one its lowest site was 1.6 eV (20%) higher.", "In 15 random cases on flat metals, two more layers with a finer k-mesh and more vacuum changed barriers by a mean of 0.01 eV (2% of their mean size) and at most 0.03 eV, and adsorption energies by a mean of 0.04 eV (1% or less of their mean size) and at most 0.14 eV. In 1 case the larger cell gave no barrier. In one more the two cells' lowest sites were unlike structures, 2.8 eV apart.", "In 11 random cases on flat metals, a wider cell changed barriers by a mean of 0.01 eV (3% of their mean size) and at most 0.07 eV, and adsorption energies by a mean of 0.04 eV (1% of their mean size) and at most 0.11 eV. In one more the two cells' lowest sites were unlike structures, 1.1 eV apart."], "meanings": "An adsorption energy is from the clean slab and the free atom, and is negative where the atom binds. A barrier for hopping is the highest saddle on the lowest route that was found from the adatom's lowest site to a copy of it, less that site's energy. A structure counts as rearranged, and not as a site, if an atom of the slab has left its place, or if the adatom lies over 2 Å below where it would touch the slab from above (by covalent radii). In an exchange the adatom takes a surface atom's place, and that atom becomes the adatom. Its barrier also counts from the lowest site.", "doubts": ["Some of these results are doubtful; see the notes after them."], "energies_eV": {"barrier for exchange with a surface atom": {"r²SCAN+rVV10": 0.13, "RPBE": 0.015}, "adsorption energy": {"r²SCAN+rVV10": -3.448, "PBEsol": -4.285, "RPBE": -3.52}, "energy after an exchange, from the adatom's lowest site": {"r²SCAN+rVV10": -2.893}}, "not_found": ["The barrier for hopping in the easiest direction isn't given in r²SCAN+rVV10, as r²SCAN+rVV10's lowest route runs below the site from which it starts, by 1.24 eV on the corrected potential, so the atom may be trapped on the way. That route's top lies 0.13 eV above the site.", "The barrier for hopping in the easiest direction isn't given in PBEsol, as PBEsol's lowest route runs below the site from which it starts, by 1.41 eV on the corrected potential, so the atom may be trapped on the way. That route's top lies 0.00 eV above the site.", "The barrier for hopping in the easiest direction isn't given in RPBE, as RPBE's lowest route runs below the site from which it starts, by 1.63 eV on the corrected potential, so the atom may be trapped on the way. That route's top lies 0.01 eV above the site.", "The adsorption energy in the rearranged structure isn't given in r²SCAN+rVV10, as a structure that it uses has a whole endless row of the surface slid along, which only so small a cell allows."], "agreement_between_methods": ["The adsorption energy spans 0.837 eV among these 3 methods, or 22% of their mean size.", "They agree on the sign of each energy that more than one of them gives."], "routes_in_r²SCAN+rVV10": {"barrier for exchange with a surface atom": "On the corrected potential the Pt atom that is pushed out ends 6.6 Å from where the adatom was."}, "sites_and_saddles_in_r²SCAN+rVV10": {"lowest site": {"place": "an hcp hollow (above an atom of the second layer)", "nearest_neighbours_A": "3 Al at 2.52", "height_over_the_clean_slab's_outermost_atom_A": 2.02, "most_displaced_atom_of_the_slab": "Al, by 0.39 Å", "adatom's_Hirshfeld_moment_muB": 2.64, "cell's_moment_muB": 2.33, "change_in_the_work_function_eV": -0.31, "atoms_around_the_adatom_A": "W 0.00 0.00 0.00; Al 1.64 0.57 -1.83; Al -0.33 -1.70 -1.83; Al -1.31 1.14 -1.83; Al 0.00 0.00 -4.22; Pt 3.20 -1.57 -2.27; Pt -0.25 3.56 -2.27; Pt -2.96 -1.99 -2.27"}, "saddle of the hop, whose barrier isn't given": {"energy_over_the_lowest_site_eV": 0.13, "nearest_neighbours_A": "1 Al at 2.47, 1 Al at 2.48, 1 Al at 2.57", "height_over_the_clean_slab's_outermost_atom_A": 1.89, "most_displaced_atom_of_the_slab": "Al, by 0.84 Å", "adatom's_Hirshfeld_moment_muB": 2.47, "cell's_moment_muB": 2.25, "change_in_the_work_function_eV": -0.22, "adatom's_rough_share_of_the_motion_along_the_path": 0.58, "atoms_around_the_adatom_A": "W 0.00 0.00 0.00; Al 1.62 -0.36 -1.83; Al -1.61 0.46 -1.82; Al -0.61 -2.13 -1.30; Pt -0.21 2.77 -2.09; Al 2.68 2.44 -1.84; Al -0.07 -0.69 -4.11"}, "end of the exchange": {"energy_over_the_lowest_site_eV": -2.893, "nearest_neighbours_A": "2 Al at 2.62, 1 Al at 2.64, 2 Al at 2.75, 2 Al at 2.82, 2 Al at 2.84", "height_over_the_clean_slab's_outermost_atom_A": -0.16, "most_displaced_atom_of_the_slab": "Pt, by 3.82 Å, with its neighbours 1 Al at 2.34, 2 Al at 2.35 Å", "place": "in the place of the atom that it pushed out", "adatom's_Hirshfeld_moment_muB": 0.0, "change_in_the_work_function_eV": 0.06, "atoms_around_the_adatom_A": "W 0.00 0.00 0.00; Al -1.41 -0.73 -2.08; Al 1.41 -0.73 -2.08; Al 0.00 1.72 -2.01; Al 1.38 -2.36 0.23; Al -1.39 -2.36 0.24; Al -2.81 0.05 0.22; Al 2.81 0.05 0.22; Al 1.49 2.40 0.30; Al -1.48 2.40 0.31; Pt 0.00 3.37 1.85; Al 0.00 -3.17 -2.17; Al -2.82 1.72 -2.16; Al 2.82 1.72 -2.16"}, "other site 1": {"energy_over_the_lowest_site_eV": 0.053, "place": "an fcc hollow (above no atom of the second layer)", "nearest_neighbours_A": "2 Al at 2.52, 1 Al at 2.53", "height_over_the_clean_slab's_outermost_atom_A": 2.06, "most_displaced_atom_of_the_slab": "Al, by 0.45 Å", "adatom's_Hirshfeld_moment_muB": 2.65, "cell's_moment_muB": 2.31, "change_in_the_work_function_eV": -0.29, "atoms_around_the_adatom_A": "W 0.00 0.00 0.00; Al 1.28 -1.17 -1.83; Al 0.33 1.70 -1.83; Al -1.68 -0.55 -1.81; Pt 2.96 1.87 -2.34; Pt 0.11 -3.53 -2.34; Pt -3.14 1.64 -2.34"}, "rearranged structure": {"energy_over_the_lowest_site_eV": -4.408, "place": "beneath the surface", "nearest_neighbours_A": "1 Al at 2.53, 1 Al at 2.57, 1 Al at 2.58, 1 Al at 2.64, 1 Al at 2.69, 1 Al at 2.70, 1 Al at 2.74, 1 Pt at 2.75, 1 Al at 2.75", "height_over_the_clean_slab's_outermost_atom_A": -0.36, "most_displaced_atom_of_the_slab": "Pt, by 2.66 Å, with its neighbours 1 Al at 2.47, 1 Al at 2.51, 1 Al at 2.54, 1 Al at 2.56, 1 Al at 2.57, 1 Al at 2.61, 1 Al at 2.77, 1 Al at 2.86 Å", "adatom's_Hirshfeld_moment_muB": 0.0, "change_in_the_work_function_eV": 0.04, "atoms_around_the_adatom_A": "W 0.00 0.00 0.00; Al 1.13 1.09 -1.98; Al -0.40 -1.55 -2.00; Al -2.23 -1.09 0.71; Al -1.99 1.55 0.79; Al -1.73 0.89 -1.86; Al 0.46 2.62 0.44; Al -0.09 -2.70 0.46; Pt 2.11 -1.46 0.98; Al 2.50 0.94 0.63; Al 2.36 -1.47 -1.47; Al -3.21 -1.45 -1.96; Al -0.35 3.55 -1.97; Al -0.35 0.14 -4.17"}}, "in_the_other_searches": {"PBEsol": {"lowest site": {"place": "an hcp hollow (above an atom of the second layer)", "nearest_neighbours_A": "3 Al at 2.49", "size_of_the_adatom's_moment_muB": 2.01}, "saddle of the easiest hop": {"place": "an hcp hollow (above an atom of the second layer)", "nearest_neighbours_A": "2 Al at 2.49, 1 Al at 2.50", "size_of_the_adatom's_moment_muB": 2.01}}, "RPBE": {"lowest site": {"place": "an hcp hollow (above an atom of the second layer)", "nearest_neighbours_A": "3 Al at 2.55", "size_of_the_adatom's_moment_muB": 2.45}, "saddle of the easiest hop": {"nearest_neighbours_A": "2 Al at 2.54, 1 Al at 2.56", "size_of_the_adatom's_moment_muB": 2.47}}}, "clean_surface": {"work_function_eV": {"r²SCAN+rVV10": 4.16, "PBEsol": 4.12, "RPBE": 3.97}, "top_layer's_d_band_centre_from_the_Fermi_level_eV": {"r²SCAN+rVV10": {"Pt": -3.41}}}, "free_atom": {"moment_muB": {"r²SCAN+rVV10": 6.0, "PBEsol": 6.0, "RPBE": 6.0}, "note": "Each is that method's lowest state, while the real atom has 4 unpaired electrons (by ASE's table)."}, "notes_on_the_results": {"doubts": ["The search in PBEsol and RPBE ended with a site or path that DFT hadn't converged and that might change a barrier.", "In RPBE the routes are those of an earlier round of the search. The last round's corrected potential lost one of them, or put its site or top at a point that DFT hadn't converged, within 0.1 eV.", "PBEsol converged on a lower minimum than the one given, which the search's last paths don't include, so it may have missed a lower site.", "RPBE converged on a lower minimum than the one given, which the search's last paths don't include, so it may have missed a lower site.", "The search met a structure in which the atom has gone beneath the surface, or displaced or reacted with its atoms, and which is 4.41 eV lower in r²SCAN+rVV10, 4.78 eV lower in PBEsol and 4.13 eV lower in RPBE. So any barriers are those of a metastable adatom, and the barrier to that structure, which wasn't calculated, may be lower.", "In RPBE a path between sites that is lower than the hop leads down into a rearranged structure, on the corrected potential. It wasn't counted as a hop, so the atom may well sink or react before it hops, and no rates are given.", "The separate search in PBEsol and RPBE gave a lower barrier for exchange with a surface atom. Its saddle isn't quite r²SCAN+rVV10's, so the difference may be a missed path's, and not the functional's."]}, "run_times": ["r²SCAN+rVV10 relaxation of a bulk metal in the DFT code (1 atoms): 7 s on 8 vCPUs (AMD EPYC).", "r²SCAN+rVV10 relaxation of a clean slab (64 atoms): 173 s on 16 vCPUs (AMD EPYC).", "search for sites and paths on the learned potential PET-MAD-S v1.6.0 (65 atoms): 571 s on 8 vCPUs (AMD EPYC).", "r²SCAN+rVV10 single points that steer the search in the DFT code, 7 runs (65 atoms): 10 to 32 s each on one H100.", "search for sites and paths on the learned potential PET-OMat-S v1.0.0, corrected to the DFT points so far, 20 runs (65 atoms): 199 to 4,981 s each on 8 vCPUs (AMD EPYC, Intel Xeon).", "r²SCAN+rVV10 points that settle a minimum, and its search for lower states, in the DFT code, 6 runs (65 atoms): 28 to 69 s each on one H100.", "r²SCAN+rVV10 points that settle a saddle, and its search for lower states, in the DFT code, 3 runs (65 atoms): 33 to 51 s each on one H100.", "r²SCAN+rVV10 single point of a clean slab, with the search for lower states, in the DFT code (64 atoms): 22 s on one H100.", "r²SCAN+rVV10 states of a free atom in the DFT code (1 atoms): 43 s on 8 vCPUs (AMD EPYC).", "r²SCAN+rVV10 single points for the adatom's vibrations in the DFT code, 2 runs (65 atoms): 25 to 29 s each on one H100.", "PBEsol relaxation of a bulk metal in the DFT code (1 atoms): 5 s on 8 vCPUs (AMD EPYC).", "PBEsol relaxation of a clean slab, 2 runs (64 atoms): 11 to 23 s each on one H100.", "PBEsol single point of a clean slab, with the search for lower states, in the DFT code (64 atoms): 16 s on one H100.", "PBEsol states of a free atom in the DFT code (1 atoms): 13 s on 8 vCPUs (AMD EPYC).", "PBEsol points that settle a minimum, and its search for lower states, in the DFT code, 7 runs (65 atoms): 22 to 43 s each on one H100.", "PBEsol points that settle a saddle, and its search for lower states, in the DFT code, 10 runs (65 atoms): 28 to 99 s each on one H100.", "PBEsol single points that steer the search in the DFT code, 2 runs (65 atoms): 12 to 16 s each on one H100.", "RPBE relaxation of a bulk metal in the DFT code (1 atoms): 6 s on 8 vCPUs (AMD EPYC).", "RPBE relaxation of a clean slab, 2 runs (64 atoms): 12 to 19 s each on one H100.", "RPBE single point of a clean slab, with the search for lower states, in the DFT code (64 atoms): 19 s on one H100.", "RPBE states of a free atom in the DFT code (1 atoms): 13 s on 8 vCPUs (AMD EPYC).", "RPBE points that settle a minimum, and its search for lower states, in the DFT code, 10 runs (65 atoms): 20 to 61 s each on one H100.", "RPBE points that settle a saddle, and its search for lower states, in the DFT code, 10 runs (65 atoms): 28 to 69 s each on one H100.", "RPBE single points that steer the search in the DFT code, 7 runs (65 atoms): 9 to 16 s each on one H100.", "search for sites and paths on the learned potential PET-OMat-S v1.0.0, corrected to the DFT points so far (65 atoms): 329 s on 16 vCPUs (AMD EPYC)."]}